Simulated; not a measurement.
{"formula": "C14H18N2O5Zn", "space_group": "C2/c", "property": "band gap under pressure", "method": {"name": "r²SCAN+rVV10, from cells of slightly less and more volume with the shape and atoms relaxed, at 0 K", "program": "dft", "known_error": "In our tests of r²SCAN on nine mostly stiff crystals without moments, the gap's dE/d ln V was on average 1.0 eV from the measured one and its dE/dP 7 meV per GPa, though a soft crystal's error per GPa can be many times that."}, "notes": ["Its molecules, chains or layers are only weakly bound to one another, so the modulus, and any slope per GPa, is rough.", "The remaining notes are on the crystal's structure and ground state.", "The gap in r²SCAN+rVV10 is typically 20 to 30% too narrow, by our tests."], "values": {"gap_slope_with_pressure_meV_per_GPa": -72.8, "gap_slope_with_log_volume_eV": 2.29, "least_direct_gap_slope_with_log_volume_eV": 2.29, "hydrostatic_bulk_modulus_GPa": 31.5}, "structure": {"cell": {"a": 10.866, "b": 18.55, "c": 7.061, "beta": 117.09}, "sites": [["N", "8f", -0.0003, 0.1503, 0.0661], ["H", "8f", 0.0389, 0.3683, 0.5084], ["H", "8f", 0.0738, 0.2849, 0.8539], ["H", "8f", 0.0839, 0.0468, 0.1391], ["H", "8f", 0.0969, 0.0501, 0.4786], ["H", "8f", 0.1161, 0.2445, 0.4932], ["H", "8f", 0.1313, 0.2401, 0.1708], ["H", "8f", 0.2146, 0.1649, 0.5708], ["H", "8f", 0.2141, 0.1561, 0.2381], ["H", "8f", 0.2279, 0.4541, 0.5598], ["Zn", "4e", 0, 0.855, 0.25], ["C", "8f", 0.0031, 0.9241, 0.861], ["C", "8f", 0.0226, 0.4261, 0.5057], ["C", "8f", 0.1066, 0.4519, 0.0294], ["C", "8f", 0.1221, 0.1892, 0.4447], ["C", "8f", 0.1252, 0.1863, 0.2278], ["C", "8f", 0.1279, 0.4738, 0.5346], ["C", "8f", 0.2219, 0.4003, 0.0679], ["O", "4e", 0, 0.7462, 0.25], ["O", "8f", 0.1568, 0.0732, 0.8565], ["O", "8f", 0.1977, 0.3345, 0.0326]], "relaxed_in": "r²SCAN+rVV10", "starting_structure": "a measured one from the Crystallography Open Database"}, "ground_state": {"method": "r²SCAN+rVV10", "program": "dft", "energy_above_hull_meV_per_atom": 146, "band_gap_eV": 2.41, "magnetic_order": "none"}, "notes_on_the_results": {"notes": ["With 2% less and more volume (steps of 0.02 in ln V), and the shape and atoms relaxed, the pressure changes by +0.67 and −0.59 GPa, which is a bulk modulus of 31.5 GPa. Each 1% of volume changes a by 0.02%, b by 0.49% and c by 0.31%, and the angles too.", "The r²SCAN+rVV10 gap changes by −45 meV when squeezed and by +47 meV when stretched, so dE/d ln V is 2.29 eV and dE/dP is −72.8 meV per GPa.", "The gap stays direct, so the least direct gap has nearly the same slope."]}, "run_times": {"this_property": ["r²SCAN+rVV10 relaxation in a fixed cell, 7 runs (80 atoms, 60 k-points): from 26 s (1 step) to 2.0 min (9 steps) on 16 vCPUs (AMD EPYC), summing to 7.5 min.", "r²SCAN+rVV10 single point with band energies, 3 runs (80 atoms, 20 k-points, bands at 39 k-points): 19 to 24 s each on 16 vCPUs (AMD EPYC), summing to 64 s.", "Together these used 2.3 vCPU-hours."]}}